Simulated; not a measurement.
{"formula": "Sr3CuZn3", "space_group": "C2/m", "property": "relaxed structure and formation energy", "method": {"name": "r²SCAN", "program": "dft", "known_error": "On alloys and other crystals with few anions or none in our tests, it missed measured formation enthalpies by 0.05 eV per atom and volumes by 1.5% on average. Its competing phases and elements may have used any of our builds. Put on one zero, their energies agreed within 0.13 meV per atom in nine of ten, but about one magnetic run in fifty ended in another state."}, "notes": ["A learned potential took the relaxation's first steps, and DFT finished it. No distortion of lower symmetry was looked for, except any that an order of spins or orbitals brings, so the crystal may be unstable against one.", "The hull is built from a list of measured and predicted phases of these elements, in the same method. Most of those were relaxed by a learned potential and then loosely by DFT, which in a few left the potential's cell as it was.", "In our tests the cohesive energies of 22 transition metals missed by 0.4 eV per atom on average, and a compound carries its elements' errors in proportion.", "The states at the Fermi level are averaged over about 0.1 eV.", "A label such as Sr1 counts that element's sites, in the structure's order.", "The formation energy is relative to fcc Sr (ferromagnetic in r²SCAN, unlike the real metal; the moments lower that metal by about 8 meV per Sr atom), fcc Cu and hcp Zn.", "Our list of phases has no other structure of this formula, so none was compared."], "values": {"formation_energy_eV_per_atom": -0.166, "energy_above_hull_meV_per_atom": 24, "cohesive_energy_eV_per_atom": 2.12, "band_gap_eV": 0.0, "states_at_fermi_level_per_eV_per_atom": 0.7, "unenhanced_sommerfeld_coefficient_mJ_per_K2_per_mol_of_atoms": 1.65, "density_g_per_cm3": 4.52, "volume_Å3_per_atom": 27.39, "magnetic_order": "none", "dimensions_of_bonding": 3, "is_polar": false, "nearest_neighbours_Å": {"Cu–Zn": 2.53, "Zn–Zn": 2.67, "Sr–Zn": 3.19}, "neighbours": {"Sr1": "7 Zn at 3.22 to 3.70 Å, 4 Cu (2 at 3.29, 1 at 3.39 and 1 at 3.61 Å) and 4 Sr (1 at 3.65, 2 at 3.98 and 1 at 4.06 Å)", "Sr2": "7 Zn at 3.22 to 3.49 Å and 6 Sr at 4.06 to 4.09 Å", "Sr3": "6 Zn at 3.19 to 3.54 Å, 2 Cu at 3.35 Å and 6 Sr at 3.98 to 4.08 Å", "Cu": "4 Zn (2 at 2.53, 1 at 2.54 and 1 at 2.59 Å) and 5 Sr (2 at 3.29, 2 at 3.35 and 1 at 3.39 Å)", "Zn1": "3 Cu (2 at 2.53 and 1 at 2.54 Å), 6 Sr at 3.22 to 3.70 Å and 2 Zn at 3.22 Å", "Zn2": "2 Zn at 2.67 and 2.68 Å (123° apart) and 7 Sr at 3.22 to 3.49 Å", "Zn3": "1 Cu at 2.59 Å, 1 Zn at 2.67 Å (Cu–Zn–Zn 123°) and 7 Sr at 3.19 to 3.54 Å"}, "shortest_distances_of_other_pairs_Å": {"Cu–Cu": 3.93}, "lowest_mixture_of_other_formulas": [{"formula": "SrZn", "space_group": "Pnma", "share_of_atoms": 0.714, "formation_energy_eV_per_atom": -0.201, "structure_is_from": "the Materials Project"}, {"formula": "SrCu2Zn", "space_group": "R-3m", "share_of_atoms": 0.286, "formation_energy_eV_per_atom": -0.161, "structure_is_from": "OQMD"}], "energy_above_that_mixture_meV_per_atom": 24}, "structure": {"cell": {"a": 11.6, "b": 4.492, "c": 15.581, "beta": 109.13}, "sites": [["Sr", "4i", 0.0247, 0, 0.3903], ["Sr", "4i", 0.1075, 0, 0.9203], ["Sr", "4i", 0.2505, 0, 0.2386], ["Cu", "4i", 0.2665, 0, 0.6067], ["Zn", "4i", 0.3182, 0, 0.4602], ["Zn", "4i", 0.4085, 0, 0.9209], ["Zn", "4i", 0.4438, 0, 0.7601]], "relaxed_in": "r²SCAN", "before_relaxation": {"source": "a calculated one from the Alexandria database", "space_group": "C2/m", "cell": {"a": 11.665, "b": 4.473, "c": 15.868, "beta": 108.78}, "sites": [["Sr", "4i", 0.0244, 0, 0.3898], ["Sr", "4i", 0.1087, 0, 0.9204], ["Sr", "4i", 0.2486, 0, 0.2383], ["Cu", "4i", 0.2681, 0, 0.6089], ["Zn", "4i", 0.3221, 0, 0.46], ["Zn", "4i", 0.406, 0, 0.9214], ["Zn", "4i", 0.4503, 0, 0.7612]]}}, "notes_on_the_results": {"notes": ["The relaxed crystal is itself among the listed phases, one from Alexandria.", "No lower state came from starting with parallel spins. The first, coarse run had moments, which died in the relaxation."]}, "run_times": {"relaxation_and_ground_state": ["The learned potential PET-MAD, first guess at the structure, which DFT may not use (14 atoms): 14 s on 4 vCPUs (AMD EPYC).", "r²SCAN single point (14 atoms, 25 k-points, spin-polarised): 57 s on 4 vCPUs (Intel Xeon).", "r²SCAN single point, 4 runs (14 atoms): from 9 s (108 k-points, light settings) to 22 s (108 k-points, spin-polarised, light settings) on 16 vCPUs (AMD EPYC), summing to 68 s.", "r²SCAN relaxation (14 atoms, 120 k-points, spin-polarised, 5 steps): 1.8 min on 16 vCPUs (AMD EPYC).", "r²SCAN single point with band energies (14 atoms, 120 k-points, bands at 180 k-points): 27 s on 16 vCPUs (AMD EPYC).", "Together these used 59 vCPU-minutes."]}}